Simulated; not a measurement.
{"formula": "W2MoS6", "space_group": "P3m1", "property": "Bader charges", "method": {"name": "r²SCAN+rVV10, with Bader's analysis of the density", "program": "our DFT code", "known_error": "In our tests on over 100 crystals, our DFT code's and VASP's mean charges of an element differed by 0.01 e in the median, and by about 0.3 e at most, in perchlorates, where our DFT code's match a calculation with all the electrons."}, "notes": ["Sites are numbered by element in the order of the structure's list, and are given only where an element's atoms differ by 0.05 e or more.", "A Bader charge is not an oxidation state: in a salt it's usually smaller, and in an alloy it also counts how the atoms share the space.", "Our own script averages the atoms' charges, and gives any maximum of the density on a bond between two like atoms of a non-metal or metalloid to those atoms.", "The values leave out spin–orbit coupling."], "caution": "The crystal's structure or ground state is in some doubt; see the notes after the results.", "structure": {"cell": {"a": 3.17, "c": 19.295}, "sites": [["W", "1a", 0, 0, 0], ["W", "1b", "1/3", "2/3", 0.3237], ["Mo", "1a", 0, 0, 0.6467], ["S", "1a", 0, 0, 0.2427], ["S", "1a", 0, 0, 0.4047], ["S", "1b", "1/3", "2/3", 0.081], ["S", "1b", "1/3", "2/3", 0.566], ["S", "1b", "1/3", "2/3", 0.7274], ["S", "1b", "1/3", "2/3", 0.919]], "relaxed_in": "r²SCAN+rVV10", "starting_structure": "a calculated one from the Alexandria database"}, "values": {"mean_charges_e": {"W": 1.46, "Mo": 1.31, "S": -0.7}, "charges_of_unlike_sites_e": {"S1": -0.73, "S2": -0.73, "S3": -0.73, "S4": -0.66, "S5": -0.66, "S6": -0.73}, "mean_basin_volumes_Å3": {"W": 12.7, "Mo": 12.3, "S": 21.7}}, "ground_state": {"method": "r²SCAN+rVV10", "program": "our DFT code", "energy_above_hull_meV_per_atom": 8, "magnetic_order": "none"}, "notes_on_the_results": {"notes": ["The remaining notes are on the crystal's structure and ground state.", "At its size, the gap in r²SCAN+rVV10 is typically 20 to 40% too narrow, by our tests, and can be under half the real one."]}, "run_times": {"this_property": ["Our DFT code, r²SCAN+rVV10 single point with Bader charges (9 atoms, 288 k-points): 23 s on 4 vCPUs (AMD EPYC)."]}}